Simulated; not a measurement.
{"formula": "Hf4NbC4", "space_group": "I4/m", "property": "plasma frequency and Fermi velocity", "method": {"name": "r²SCAN", "program": "The DFT code and BoltzTraP2 26.3.1", "known_error": "In our tests on 28 metals, its plasma frequencies missed the measured ones by 13% in the median and were mostly too high, most of all in the magnets Fe and FeSn, at 1.7 and 2.6 times the measured."}, "notes": ["BoltzTraP2 interpolated the bands from 282 irreducible k-points. The sums over the Fermi surface are at 300 K, without spin–orbit coupling. The plasma frequency is Drude's, unscreened. All electrons are taken to have one mean free path λ, which isn't calculated. Correlations that make electrons heavier are left out."], "structure": {"cell": {"a": 7.261, "c": 4.625}, "sites": [["Hf", "8h", 0.1907, 0.3912, 0], ["Nb", "2a", 0, 0, 0], ["C", "8h", 0.0963, 0.7048, 0]], "relaxed_in": "r²SCAN", "starting_structure": "a calculated one from the Alexandria database"}, "values": {"plasma_frequency_eV": 3.81, "rms_fermi_velocity_1e5_m_per_s": 3.99, "resistivity_times_mean_free_path_1e-16_ohm_m2": 15.2, "lowest_plasma_frequency_eV": 3.33, "highest_plasma_frequency_eV": 4.03, "resistivity_times_mean_free_path_along_best_axis_1e-16_ohm_m2": 14.6, "resistivity_times_mean_free_path_along_worst_axis_1e-16_ohm_m2": 16.4}, "ground_state": {"method": "r²SCAN", "program": "dft", "energy_above_hull_meV_per_atom": 70, "magnetic_order": "none"}, "notes_on_the_results": {"notes": ["The plasma frequency is 4.03 eV in the ab plane and 3.33 along c, with a root mean square of 3.81. On their own k-mesh, these sums have 0.47 states per eV and atom at the Fermi level.", "The resistivity times λ is 14.6 × 10⁻¹⁶ Ω m² in the ab plane and 16.4 along c, with a harmonic mean of 15.2."]}, "run_times": {"this_property": ["r²SCAN single point with band energies (9 atoms, 360 k-points, bands at 94 k-points): 18 s on 4 vCPUs (AMD EPYC).", "r²SCAN single point with band energies, 2 runs (9 atoms, 360 k-points): 9 s (bands at 282 k-points) and 13 s (bands at 320 k-points) on 16 vCPUs (AMD EPYC).", "BoltzTraP2, band interpolation and Boltzmann transport, 2 runs (9 atoms): 5 s (3 bands, 94 irreducible k-points) and 5 s (4 bands, 282 irreducible k-points) on 4 vCPUs (AMD EPYC).", "Together these used 7.7 vCPU-minutes."]}}